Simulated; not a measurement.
{"formula": "Ba2PCl", "space_group": "R-3m", "property": "band gap", "method": {"name": "HSE06, without phonons or spin–orbit coupling, but for the values that name the coupling", "program": "dft", "known_error": "In our tests on 150 semiconductors to which it gave 1 to 4 eV, HSE06 missed the measured gap by 0.3 eV on average, and was up to about 1 eV too narrow in ionic ones."}, "notes": ["Coordinates of k are in the reciprocal axes of the conventional cell."], "structure": {"cell": {"a": 4.644, "c": 22.351}, "sites": [["Ba", "6c", 0, 0, 0.2579], ["P", "3a", 0, 0, 0], ["Cl", "3b", 0, 0, 0.5]], "relaxed_in": "r²SCAN+rVV10", "starting_structure": "a measured one from the Crystallography Open Database"}, "values": {"band_gap_eV": 1.83, "gap_type": "direct", "valence_top_at": "zone-boundary point k = (0, 0.5, 1)", "conduction_bottom_at": "zone-boundary point k = (0, 0.5, 1)", "least_direct_gap_eV": 1.83, "band_gap_with_spin_orbit_eV": 1.81}, "ground_state": {"method": "r²SCAN+rVV10", "program": "dft", "energy_above_hull_meV_per_atom": 0, "band_gap_eV": 1.33, "magnetic_order": "none"}, "notes_on_the_results": {"notes": ["The gap with spin–orbit coupling is HSE06's, less the 0.02 eV that the coupling takes from the gap in r²SCAN on this structure."]}, "run_times": {"this_property": ["HSE06 single point with band energies (4 atoms, 108 k-points, bands at 2 k-points): 10 s on 16 vCPUs (AMD EPYC).", "r²SCAN single point, 2 runs (4 atoms): 4 s (64 k-points) and 6 s (256 k-points) on 4 vCPUs (AMD EPYC).", "r²SCAN single point with band energies, 2 runs (4 atoms, 64 k-points): 4 s (bands at 48 k-points) and 4 s (bands at 6 k-points) on 4 vCPUs (AMD EPYC).", "r²SCAN+SOC single point with band energies (4 atoms, 64 k-points, with a search for the band edges over many further k-points): 6 s on 16 vCPUs (AMD EPYC).", "Together these used 5.5 vCPU-minutes.", "Of these, the runs added for a study of the band edges with spin–orbit coupling (methods run: r²SCAN, r²SCAN+SOC) used 2.8 vCPU-minutes.", "A calculation may also rest on runs that weren't added for it."]}}